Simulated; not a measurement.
{"subject": "Ge with In on 1.56% of the Ge sites (6.8×10²⁰ cm⁻³)", "series": ["Dopants on 1.56% of the Ge sites of Ge (6.8×10²⁰ cm⁻³)", "In in Ge"], "host": {"name": "Ge", "space_group": "Fd-3m", "conventional_vectors_ang": {"a": [5.676, 0.0, 0.0], "b": [0.0, 5.676, 0.0], "c": [0.0, 0.0, 5.676]}, "about": "Its lattice was relaxed beforehand in our DFT code, with r²SCAN. Its conduction edge is taken at L, whose valleys hold nearly all of its electrons, though at this lattice most of these methods put the valley at Γ a little lower.", "conduction_edge_at": "L", "valence_edge_at": "Γ"}, "cell": {"about": "One neutral dopant in a periodic cell with the undoped lattice, so the dopants form an ordered array, all of them substitutional, with no pairs, clusters or compensating defects. It doesn't show whether so much can be dissolved, or how much of it would be active in a real sample. In particular, one neutral dopant can't form a negative DX centre by taking another's electron.", "formula": "Ge63In", "nearest_dopants_apart_ang": 11.4, "vectors_ang": [[11.353, 0.0, 0.0], [0.0, 11.353, 0.0], [0.0, 0.0, 11.353]]}, "structure": {"method": "r²SCAN in VASP 6.6.1 (our patched build), on a k-mesh of 3×3×3, through Γ, with our own optimiser. PBEsol first relaxed 6 starts with no symmetry in a cell of 64 atoms: the dopant on its site, with its neighbours moved out or in, with a bond broken in either of two ways, and shaken. r²SCAN then relaxed the lowest few there, each with the symmetry that it nearly had, and the best once more with no symmetry and a bond stretched. A form with less symmetry is taken only if it's lower by about 0.03 eV. In r²SCAN, a dopant whose valence differs from the replaced atom's began with a moment, and unless one is given lost it, or was lower without it. A hybrid's own relaxation, which wasn't run, might trap a carrier that this leaves free.", "site": "Ge site, beside 4 Ge", "point_group": "-43m", "keeps_the_site's_symmetry": true, "dopant's_move_ang": 0.0, "bonds_ang": ["Ge 2.558", "Ge 2.558", "Ge 2.558", "Ge 2.558"], "the_replaced_atom's_bonds_ang": ["Ge 2.458", "Ge 2.458", "Ge 2.458", "Ge 2.458"], "atoms_near_the_dopant_ang": ["In 0.000 0.000 0.000", "Ge -1.477 -1.477 -1.477", "Ge -1.477 1.477 1.477", "Ge 1.477 -1.477 1.477", "Ge 1.477 1.477 -1.477", "Ge -0.018 2.856 2.856", "Ge 0.018 2.856 -2.856", "Ge 0.018 -2.856 2.856", "Ge -0.018 -2.856 -2.856", "Ge 2.856 -0.018 2.856", "Ge 2.856 0.018 -2.856", "Ge 2.856 2.856 -0.018", "Ge 2.856 -2.856 0.018", "Ge -2.856 0.018 2.856", "Ge -2.856 -0.018 -2.856", "Ge -2.856 2.856 0.018", "Ge -2.856 -2.856 -0.018"]}, "lattice_strain": {"method": "r²SCAN in VASP 6.6.1 (our patched build): the doped cell's stress, less the undoped cell's and corrected for the plane waves' cutoff and the forces left on its atoms, over the host's stiffness. This is the strain that would free the cell, to first order, averaged over the dopant's orientations. It includes the free carriers' own effect. The bands below are at the undoped lattice, and the gap's further change is the undoped host's under this strain, in r²SCAN.", "known_error": "Against measured lattices, for 17 dopants in Si, Ge, diamond, GaAs, GaSb and two oxides, the median error in the strain over the dopants' density was 0.25 Å³, or 9%, with every sign right, which passed our check. In those oxides, Nb's in SrTiO₃ was 1% too large, and Sn's in In₂O₃ 37% too small. It has no layered host.", "mean_linear_strain_percent": 0.253, "linear_strain_over_the_dopants'_density_ang3": 3.71, "gap's_further_change_eV": -0.026}, "bands": {"method": "Each method is a self-consistent run in VASP 6.6.1 (our patched build) on the structure above, with a Gaussian smearing of 0.08 eV and no spin–orbit coupling. Our own script unfolds its orbitals by projecting them on the host's Bloch states. A doped cell's band edge is where most of the weight of the host's edge state has gone, so the dopant's own states may lie in the gap beyond it. Where the dopant splits degenerate states, an edge or valley is the mean of those that fold onto one k-point of the cell. Changes are from the same cell with no dopant, and an edge's own shift is against the mean potential at the cores of the host's atoms beyond the dopant's neighbours. A share on an atom is that of the weight within all the atoms' spheres. Carriers count as free where over half of their orbital (or 35%, if that gives a whole number of them) lies on the host's few states nearest the edge, or nearly all on its nearest dozen, and the edge itself holds some. Two filled orbitals that share one such state evenly count as one. The plane waves reach 330 eV, with the PAW files Ge_GW and In_d_GW. The undoped host's Fermi surface for that many carriers comes from fine k-meshes of its primitive cell, in the same method, at 0 K, and gives the rigid bands' values. The unfolded band's shift and slope at 4 pairs of k-points then give the values with the dopant, and those with the same carriers in a uniform background in its place. Those points lie away from the array's Bragg planes, on HSE06's surface for the nearest of 0.5, 1, 2 or 3 carriers in the cell. An ordered array also slows an orbital just by mixing in the host's states that it folds nearby, as a random alloy wouldn't. So the slope is divided by that which the same mixture of up to 14 of the nearest would have in the rigid bands. The Fermi level and the edges keep the array's repulsion between those states, except among nearly level ones, whose mean is taken. The optical mass is ne²/ε₀ωp², with ωp unscreened, so a measured plasma edge lies lower by about √ε∞. It has no enhancement by phonons. None of these functionals has the carriers' dynamical screening, which narrows a real doped crystal's gap, and only the hybrid has part of their exchange. The absorption edge is the lowest vertical transition that the carriers don't block, whether or not it's allowed, with no excitons or band tails. The band that holds no carriers is taken to shift as its edge does. The array folds host states near the valence edge onto each other, and the dopant's self-consistent potential mixes them. The scattering potential is the root-mean-square matrix element between those that first become nearly level, about 0.38 eV from the edge and 0.55 Å⁻¹ apart, times the cell's volume. Where a second band is nearly level at the same wavevector, the mean includes the element with it too, which may be zero by symmetry. In the Born approximation the rate of scattering between them goes as its square. It isn't a mobility, and says nothing of scattering between other states. It's left out where the dopant mixes them strongly with further levels.", "known_error": "The masses missed our check against measured plasma energies: for 10 pairs of host and dopant, HSE06's median error was 32%, and the meta-GGAs' 19 to 34%. In HSE06, Mo in In₂O₃ got no mass, and counts as a miss. P in Ge was within 1%, Sn in In₂O₃ about 10% too light, C in GaAs 45% too heavy, and Nb in SrTiO₃ 65% too light. Two labs' masses for Al in ZnO themselves differ by a factor of 1.8. The rise of the absorption edge, or of the Fermi level over the valence edge, missed our check: for 10 donors in oxides and GaN, HSE06's was always above the measured one, by a median of 0.24 eV, or 82%, and the meta-GGAs' by 0.23 to 0.29 eV. It had the right order in 39 of the 41 pairs of one lab's samples that differ by over 0.05 eV. The gap's narrowing by carriers missed our check: for Si in β-Ga₂O₃ and Zn in GaAs, HSE06 gave only about 12% of that inferred from measurements, and the meta-GGAs about 5%. In our tests on F in ZnO and Al in Si, a cutoff of 620 eV with finer grids moved the meta-GGAs' change of gap, Fermi level and mass by at most 1%. For Al in 54 atoms of Si, a finer k-mesh moved HSE06's by 3%, 1% and under 1%. The array's shape matters. For 147 dopants in two shapes of cell, scaled to one concentration, r²SCAN's change of gap differed by a median of 0.012 eV (28% of it), and for one in ten by over 0.04 eV, or more than its own size. Between two shapes of cell, for 120 donors and acceptors in r²SCAN, the dopant's effect on the Fermi level differed by a median of 0.006 eV (2% of its depth), and for one in ten by over 0.04 eV (9%). Its effect on the mass differed by under 4% of the mass for nine in ten.", "HSE06, a screened hybrid": {"k_mesh": "2×2×2, shifted off Γ", "spin": "It was run without spin.", "outcome": "Each dopant gives 1 free hole to the host's valence band, or 6.8×10²⁰ cm⁻³.", "undoped_gap_eV": 0.734, "gap_change_eV": -0.092, "conduction_edge": {"shift_eV": 0.054, "weight_kept_percent": 95, "on_the_dopant_percent": 0.5, "split_between": [{"shift_eV": 0.027, "weight_percent": 74}, {"shift_eV": 0.235, "weight_percent": 14}]}, "valence_edge": {"shift_eV": 0.146, "weight_kept_percent": 94, "on_the_dopant_percent": 3.5}, "next_valleys": [{"band": "conduction", "at": "Γ", "from_the_edge_when_undoped_eV": -0.042, "change_eV": 0.01}, {"band": "conduction", "at": "0.81 of the way from Γ to X", "from_the_edge_when_undoped_eV": 0.322, "change_eV": -0.009}], "free_holes": {"with_the_dopant": {"fermi_level_below_the_valence_edge_eV": 0.311, "fermi_level_below_the_conduction_edge_eV": 0.953, "optical_mass_in_electron_masses": 0.285, "unscreened_plasma_energy_eV": 1.82}, "undoped_in_a_uniform_background": {"gap_change_eV": -0.015, "fermi_level_below_the_valence_edge_eV": 0.326, "absorption_edge's_rise_eV": 0.559, "optical_mass_in_electron_masses": 0.284, "unscreened_plasma_energy_eV": 1.82}, "undoped_with_rigid_bands": {"fermi_level_below_the_valence_edge_eV": 0.322, "absorption_edge's_rise_eV": 0.581, "optical_mass_in_electron_masses": 0.285, "unscreened_plasma_energy_eV": 1.82, "states_at_the_fermi_level_per_eV_cm3": 3.4e+21}}, "band_at_the_fermi_surface": {"slope_over_the_undoped_band's": 1.0, "at_each_pair_of_k_points": [1.0, 1.0, 1.0, 1.0], "with_only_the_seven_nearest_put_down_to_the_array": 0.97, "with_the_array's_own_slowing": 0.94, "weight_kept_percent": 87, "on_the_dopant_percent": 4.5, "mostly_in_its_shell": "p", "on_the_replaced_atom_when_undoped_percent": 1.6}, "scattering_potential_for_holes_eV_ang3": 95.0, "notes": ["It's given no absorption edge with the dopant, since the conduction band wasn't followed at that transition's k-point.", "In this method the undoped conduction band has another state 0.03 eV further into the gap than the edge that is followed, and so a narrower gap than is given."]}, "r²SCAN, a meta-GGA": {"k_mesh": "6×6×6, shifted off Γ", "spin": "It was run without spin.", "outcome": "Each dopant gives 1 free hole to the host's valence band, or 6.8×10²⁰ cm⁻³.", "undoped_gap_eV": 0.448, "gap_change_eV": -0.07, "conduction_edge": {"shift_eV": 0.056, "weight_kept_percent": 95, "on_the_dopant_percent": 0.6, "split_between": [{"shift_eV": 0.028, "weight_percent": 74}, {"shift_eV": 0.232, "weight_percent": 15}]}, "valence_edge": {"shift_eV": 0.126, "weight_kept_percent": 94, "on_the_dopant_percent": 3.6}, "next_valleys": [{"band": "conduction", "at": "Γ", "from_the_edge_when_undoped_eV": -0.062, "change_eV": 0.011}, {"band": "conduction", "at": "0.81 of the way from Γ to X", "from_the_edge_when_undoped_eV": 0.346, "change_eV": -0.009}], "free_holes": {"with_the_dopant": {"fermi_level_below_the_valence_edge_eV": 0.313, "fermi_level_below_the_conduction_edge_eV": 0.691, "optical_mass_in_electron_masses": 0.284, "unscreened_plasma_energy_eV": 1.82}, "undoped_in_a_uniform_background": {"gap_change_eV": 0.008, "fermi_level_below_the_valence_edge_eV": 0.327, "absorption_edge's_rise_eV": 0.599, "optical_mass_in_electron_masses": 0.283, "unscreened_plasma_energy_eV": 1.83}, "undoped_with_rigid_bands": {"fermi_level_below_the_valence_edge_eV": 0.328, "absorption_edge's_rise_eV": 0.602, "optical_mass_in_electron_masses": 0.282, "unscreened_plasma_energy_eV": 1.83, "states_at_the_fermi_level_per_eV_cm3": 3.4e+21}, "rigid_bands'_change_with_spin_orbit_coupling": {"fermi_level's_depth_eV": 0.091, "optical_mass_percent": 14}}, "band_at_the_fermi_surface": {"slope_over_the_undoped_band's": 0.99, "at_each_pair_of_k_points": [0.99, 0.99, 0.99, 0.99], "with_only_the_seven_nearest_put_down_to_the_array": 0.96, "with_the_array's_own_slowing": 0.93, "weight_kept_percent": 87, "on_the_dopant_percent": 4.7, "mostly_in_its_shell": "p", "on_the_replaced_atom_when_undoped_percent": 1.6}, "scattering_potential_for_holes_eV_ang3": 93.0, "notes": ["It's given no absorption edge with the dopant, since the conduction band wasn't followed at that transition's k-point.", "In this method the undoped conduction band has another state 0.06 eV further into the gap than the edge that is followed, and so a narrower gap than is given."]}, "TASK, a meta-GGA made for band gaps": {"k_mesh": "6×6×6, shifted off Γ", "spin": "It was run without spin.", "outcome": "Each dopant gives 1 free hole to the host's valence band, or 6.8×10²⁰ cm⁻³.", "undoped_gap_eV": 0.785, "gap_change_eV": -0.077, "conduction_edge": {"shift_eV": 0.063, "weight_kept_percent": 96, "on_the_dopant_percent": 0.5, "split_between": [{"shift_eV": 0.031, "weight_percent": 73}, {"shift_eV": 0.252, "weight_percent": 16}]}, "valence_edge": {"shift_eV": 0.139, "weight_kept_percent": 94, "on_the_dopant_percent": 3.5}, "next_valleys": [{"band": "conduction", "at": "Γ", "from_the_edge_when_undoped_eV": -0.077, "change_eV": 0.015}, {"band": "conduction", "at": "0.81 of the way from Γ to X", "from_the_edge_when_undoped_eV": 0.439, "change_eV": -0.018}], "free_holes": {"with_the_dopant": {"fermi_level_below_the_valence_edge_eV": 0.343, "fermi_level_below_the_conduction_edge_eV": 1.051, "optical_mass_in_electron_masses": 0.265, "unscreened_plasma_energy_eV": 1.89}, "undoped_in_a_uniform_background": {"gap_change_eV": 0.008, "fermi_level_below_the_valence_edge_eV": 0.36, "absorption_edge's_rise_eV": 0.639, "optical_mass_in_electron_masses": 0.263, "unscreened_plasma_energy_eV": 1.89}, "undoped_with_rigid_bands": {"fermi_level_below_the_valence_edge_eV": 0.361, "absorption_edge's_rise_eV": 0.641, "optical_mass_in_electron_masses": 0.262, "unscreened_plasma_energy_eV": 1.89, "states_at_the_fermi_level_per_eV_cm3": 3.1e+21}}, "band_at_the_fermi_surface": {"slope_over_the_undoped_band's": 0.99, "at_each_pair_of_k_points": [0.99, 0.99, 0.99, 0.99], "with_only_the_seven_nearest_put_down_to_the_array": 0.96, "with_the_array's_own_slowing": 0.92, "weight_kept_percent": 87, "on_the_dopant_percent": 4.7, "mostly_in_its_shell": "p", "on_the_replaced_atom_when_undoped_percent": 1.6}, "scattering_potential_for_holes_eV_ang3": 100.0, "notes": ["It's given no absorption edge with the dopant, since the conduction band wasn't followed at that transition's k-point.", "In this method the undoped conduction band has another state 0.08 eV further into the gap than the edge that is followed, and so a narrower gap than is given."]}, "LAK, a meta-GGA made for gaps and bonding": {"k_mesh": "6×6×6, shifted off Γ", "spin": "It was run without spin.", "outcome": "Each dopant gives 1 free hole to the host's valence band, or 6.8×10²⁰ cm⁻³.", "undoped_gap_eV": 0.754, "gap_change_eV": -0.085, "conduction_edge": {"shift_eV": 0.054, "weight_kept_percent": 94, "on_the_dopant_percent": 0.4, "split_between": [{"shift_eV": 0.027, "weight_percent": 83}, {"shift_eV": 0.245, "weight_percent": 12}]}, "valence_edge": {"shift_eV": 0.139, "weight_kept_percent": 93, "on_the_dopant_percent": 4.0}, "next_valleys": [{"band": "conduction", "at": "Γ", "from_the_edge_when_undoped_eV": 0.032, "change_eV": 0.002}, {"band": "conduction", "at": "0.81 of the way from Γ to X", "from_the_edge_when_undoped_eV": 0.301, "change_eV": -0.006}], "free_holes": {"with_the_dopant": {"fermi_level_below_the_valence_edge_eV": 0.303, "fermi_level_below_the_conduction_edge_eV": 0.972, "optical_mass_in_electron_masses": 0.294, "unscreened_plasma_energy_eV": 1.79}, "undoped_in_a_uniform_background": {"gap_change_eV": 0.003, "fermi_level_below_the_valence_edge_eV": 0.321, "absorption_edge's_rise_eV": 0.563, "optical_mass_in_electron_masses": 0.292, "unscreened_plasma_energy_eV": 1.8}, "undoped_with_rigid_bands": {"fermi_level_below_the_valence_edge_eV": 0.322, "absorption_edge's_rise_eV": 0.571, "optical_mass_in_electron_masses": 0.291, "unscreened_plasma_energy_eV": 1.8, "states_at_the_fermi_level_per_eV_cm3": 3.5e+21}}, "band_at_the_fermi_surface": {"slope_over_the_undoped_band's": 0.99, "at_each_pair_of_k_points": [0.98, 0.99, 0.99, 0.99], "with_only_the_seven_nearest_put_down_to_the_array": 0.95, "with_the_array's_own_slowing": 0.91, "weight_kept_percent": 85, "on_the_dopant_percent": 5.3, "mostly_in_its_shell": "p", "on_the_replaced_atom_when_undoped_percent": 1.6}, "scattering_potential_for_holes_eV_ang3": 100.0, "notes": ["It's given no absorption edge with the dopant, since the conduction band wasn't followed at that transition's k-point."]}, "agreement": "The methods agree on the number of free carriers. At the undoped lattice the gap narrows in HSE06, r²SCAN, TASK and LAK. Against the rigid bands', the optical mass changes by no more than 8% in HSE06, r²SCAN, TASK and LAK."}, "run_times": ["PBEsol relaxation of a doped cell in VASP, 6 runs (64 atoms): 211 to 295 s each on 8 vCPUs (AMD EPYC, Intel Xeon).", "r²SCAN relaxation of a doped cell in VASP (64 atoms): 599 s on 16 vCPUs (AMD EPYC).", "r²SCAN relaxation of a doped cell in VASP (64 atoms): 965 s on 32 vCPUs (AMD EPYC).", "r²SCAN bands of the doped cell in VASP (64 atoms): 262 s on 32 vCPUs (Intel Xeon).", "r²SCAN stress of the doped cell in VASP (64 atoms): 634 s on 16 vCPUs (AMD EPYC).", "r²SCAN stress of the undoped cell in VASP (64 atoms): 479 s on 16 vCPUs (AMD EPYC).", "r²SCAN bands of the undoped cell in VASP (64 atoms): 272 s on 32 vCPUs (Intel Xeon).", "r²SCAN bands of the undoped cell with carriers in a uniform background in VASP (64 atoms): 315 s on 32 vCPUs (AMD EPYC).", "TASK bands of the doped cell in VASP (64 atoms): 472 s on 32 vCPUs (AMD EPYC).", "TASK bands of the undoped cell in VASP (64 atoms): 395 s on 32 vCPUs (AMD EPYC).", "TASK bands of the undoped cell with carriers in a uniform background in VASP (64 atoms): 324 s on 32 vCPUs (AMD EPYC).", "LAK bands of the doped cell in VASP (64 atoms): 470 s on 32 vCPUs (AMD EPYC).", "LAK bands of the undoped cell in VASP (64 atoms): 352 s on 32 vCPUs (AMD EPYC).", "LAK bands of the undoped cell with carriers in a uniform background in VASP (64 atoms): 285 s on 32 vCPUs (Intel Xeon).", "HSE06 bands of the doped cell in VASP (64 atoms): 2,434 s on 32 vCPUs (AMD EPYC).", "HSE06 bands of the undoped cell in VASP (64 atoms): 1,246 s on 32 vCPUs (Intel Xeon).", "HSE06 bands of the undoped cell with carriers in a uniform background in VASP (64 atoms): 1,374 s on 32 vCPUs (AMD EPYC)."]}